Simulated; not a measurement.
{"property": "core-level binding energies and their shifts (XPS)", "surface": "Si(100)-(2×1), with one Cl on each dimer atom", "species": "HfF4 (hafnium tetrafluoride), adsorbed whole. Its Hf is bonded to 2 Cl of the surface.", "structure_from": "r²SCAN+rVV10 in our DFT code relaxed it, after a search with a learned potential. It's the lowest structure found in which the adsorbate stays whole, but the search also met a lower product of a reaction. In that functional it lies at -0.61 eV from the clean slab and the free adsorbate.", "series": ["Core levels after adsorption of compounds of Hf on Si(100)-(2×1), with one Cl on each dimer atom, changing the ligands", "Core levels after adsorption of the compounds MF4 on Si(100)-(2×1), with one Cl on each dimer atom, changing the central atom M", "Core levels after adsorption of HfF4 on Si(100), changing how the surface is ended"], "slab": "The slab was cut from the bulk crystal, with 7 atomic layers and an H-capped back. The lowest 2 layers and their H are held. Here its cell has 56 Si, 16 H, 8 Cl, Hf and 4 F in all, on 1.18 nm², which makes 0.85 of the added species per nm².", "definition": "A binding energy is the energy that takes one electron out of that atom's core shell, with the other electrons relaxed and the nuclei held, as in the main line of an X-ray photoelectron spectrum (XPS). It counts from the clean face's vacuum level, with the substrate's own lines held where they are on the clean face, as spectra are aligned in practice. A measured spectrum counts from the sample's Fermi level, and so lies several eV lower, so it's the distances between the lines here, the substrate's included, that compare with one. A shift is this line less the other, so that a positive one is a higher binding energy. Its initial-state part is the change in the depth of the shell's Kohn–Sham level without a hole, and its final-state part is the rest, which is negative where the hole is better screened. Satellites, multiplets and vibrations are left out.", "method": "Plane-wave PAW DFT in VASP 6.6.1, in r²SCAN, HSE06 and PBEsol, all on that one structure, with a cutoff of 450 eV, real-space projectors, Gaussian smearing of 0.05 eV, a shifted 2×2 mesh, and the Coulomb kernel cut off across the vacuum. The PAW files are Si_GW, H, Cl_GW, Hf_sv_GW and F. Each energy is the difference of two self-consistent total energies, with and without the hole (ΔSCF). The hole is spherical and has no spin, and the rest of the core is frozen. The runs have no spin. The electron leaves the slab. Our own classical correction turns the thin slab, with a hole in every cell, into a thick solid with one hole. It treats the hole as a charge in a layered dielectric (after Komsa and Pasquarello, Phys. Rev. Lett. 110, 095505, 2013), whose permittivity is the slab's own answer to a field in r²SCAN. With a hole the bands' fillings are held, with few or no empty bands, so VASP's warnings of too few bands and of their order are expected. The energy is minimised until a step gains under 3 meV, or for at most 16 steps (twice, if those still gain over 30), in PBEsol from the ground state's orbitals, and then in each other functional from the last one's. That aims at the state which grows out of the ground state, though where the hole pulls an empty level down, electrons can drift into it. HSE06 took one point of that mesh, plus r²SCAN's change from there to the whole mesh. Charges are Bader's, from critic2, and count the hole's own. They're only a rough guide to a shift, since a hole makes its atom's basin swell, and the border between two atoms of one element moves easily. So a species' gain of Bader electrons overstates what the hole draws from the slab, most of all where its atom is bonded to the surface. A bond here is a distance within about 0.4 Å of the sum of two covalent radii.", "scale": "The calculation gives only differences, so each functional is made to match one measured line of each element, which no shift depends on: Hf 4f7/2 at 14.2 eV from the Fermi level in hafnium (as given by the X-Ray Data Booklet), with HSE06 made to match r²SCAN on HfCl4 gas instead; F 1s at 694.31 eV in HF gas (as given by Beach, 1985); Cl 2p3/2 at 207.39 eV in HCl gas (as given by Beach, 1985); Si 2p3/2 at 107.1 eV in SiH4 gas (our estimate from the 107.3 eV that Ozaki et al., 2016 give for Si 2p, which we take for the doublet's centre). ", "known_errors": "Our lab check was on bare and ended faces of Si, Ge, diamond and SiC, small organic molecules on Si and Ge, and bare III–V faces. r²SCAN missed 31 measured shifts between two lines of one element in one sample by 0.12 eV on average, or 25% of their mean size (HSE06 by 0.12 eV and PBEsol by 0.14 eV), and by 0.6 at most, and had the right sign in 24 of the 25 of 0.2 eV or more. It missed 6 distances between lines of unlike elements by 0.17 eV on average, or 0.06% (HSE06 by 0.16 eV and PBEsol by 0.24 eV), and by 0.3 at most. In a change of those from one species or surface to another it missed by 0.23 eV, or 25% of the changes' mean size. That met our own marks. It had no case like this one, with such a species on this sort of substrate, so these values' errors may be larger. A transition metal's own line in a compound is less sure: r²SCAN missed 6 measured shifts of Ti, Cr, Fe and Co between gases by 0.45 eV on average, or 18% (HSE06 by 0.30 eV). The scale of Hf is set in a metallic crystal, and carries over to other materials less well. On such scales r²SCAN's binding energies of gases were off from measurements by -0.1 to +0.1 eV for Sn, -1.2 to -0.3 eV for Ti, -1.1 to -0.3 eV for Cr, +0.3 to +0.4 eV for Fe and +0.2 to +0.9 eV for Co (at most 0.3%), and no other element was tested. A distance between such a line and another element's has that error too, and shifts between like compounds should be surer. On the molecules by which we chose the PAW files, r²SCAN's shifts differed on average from those of all-electron PySCF, whose whole core relaxes, by 0.04 eV for Hf (2%; 3 molecules; 0.25 eV in the final-state part alone), 0.03 eV for F (3%; 8 molecules; 0.01 eV in the final-state part alone), 0.09 eV for Cl (3%; 7 molecules; 0.03 eV in the final-state part alone) and 0.18 eV for Si (7%; 6 molecules; 0.11 eV in the final-state part alone). In tests on a few insulators and semiconductors, a line moved by 0.03 eV on average and 0.16 at most with the holes twice as far apart, at the same coverage (21 holes, in PBEsol); by 0.03 eV on average and 0.10 at most with a thicker slab (9 holes, in PBEsol); by 0.01 eV on average and 0.08 at most with a finer k-mesh (15 holes, in PBEsol); by 0.03 eV on average and 0.13 at most with a cutoff of 600 eV and exact projectors (9 holes, in r²SCAN). No shift of a surface species from a free molecule was checked against measurements, and such a one also has the error of the face's vacuum level. The lines are for this coverage, and include the field of the species in the other cells. In three PBEsol tests outside metals, a quarter of the coverage moved a line by 0.14 to 0.37 eV, or 14 to 27% of the species' change to the vacuum level. A line also depends on its structure: bonds 0.02 Å shorter moved one molecule's Hf 4f by 0.22 eV.", "substrate": {"about": "Its own lines are of a hole on one atom near the clean slab's middle, which is only 6 Å under its outermost atoms, moved by their initial-state shifts to the mean of that element's atoms there.", "binding_energy_eV": {"Si 2p3/2": {"r²SCAN": 104.93, "HSE06": 105.07, "PBEsol": 105.01}}, "standard_deviation_of_those_atoms'_levels_in_r²SCAN_eV": {"Si": 0.14}, "electronic_permittivity_in_the_slab's_middle_in_r²SCAN": 11.2, "change_of_the_vacuum_level_from_the_clean_face's_in_r²SCAN_eV": 0.51}, "lines": [{"line": "Hf 4f7/2", "atom": "Hf1", "which_is": "Hf in HfF4, bonded to 4 F, and to 2 Cl of the surface", "atoms_like_it_with_itself": 1, "bond_lengths_ang": {"F": [1.88, 1.88, 1.9, 1.96], "surface Cl": [2.92, 2.92]}, "height_over_the_clean_face's_outermost_heavy_atom_ang": 1.6, "doubt": "Its energy was slow to settle, probably as electrons drifted into a level that the hole pulls down. So every functional's value may include some or all of that transfer, and a measured line may be split, or lie higher. ", "binding_energy_eV": {"r²SCAN": 22.96, "HSE06": 23.02, "PBEsol": 22.51}, "shifts": [{"from": "free HfF4's Hf bonded to 4 F", "eV": {"r²SCAN": -2.25, "HSE06": -2.26, "PBEsol": -2.34}, "initial-state_part_in_r²SCAN_eV": -0.36, "final-state_part_in_r²SCAN_eV": -1.89}], "in_r²SCAN": {"bader_charge_without_and_with_the_hole_e": [2.69, 2.92], "species'_gain_of_bader_electrons_with_the_hole": 0.22, "correction_for_the_hole's_images_already_included_eV": 3.1}}, {"line": "F 1s", "atom": "F2", "which_is": "F in HfF4, bonded to Hf", "atoms_like_it_with_itself": 3, "bond_lengths_ang": {"Hf": [1.88]}, "height_over_the_clean_face's_outermost_heavy_atom_ang": 2.5, "binding_energy_eV": {"r²SCAN": 690.45, "HSE06": 690.42, "PBEsol": 690.42}, "shifts": [{"from": "free HfF4's F bonded to Hf", "eV": {"r²SCAN": -2.15, "HSE06": -2.17, "PBEsol": -2.2}, "initial-state_part_in_r²SCAN_eV": -0.61, "final-state_part_in_r²SCAN_eV": -1.54}], "in_r²SCAN": {"bader_charge_without_and_with_the_hole_e": [-0.67, 0.06], "species'_gain_of_bader_electrons_with_the_hole": 0.12, "range_of_the_like_atoms'_initial-state_shifts_from_this_one_eV": [-0.16, 0.0], "correction_for_the_hole's_images_already_included_eV": 3.29}}, {"line": "F 1s", "atom": "F3", "which_is": "F in HfF4, bonded to Hf", "atoms_like_it_with_itself": 1, "bond_lengths_ang": {"Hf": [1.96]}, "height_over_the_clean_face's_outermost_heavy_atom_ang": -0.2, "binding_energy_eV": {"r²SCAN": 690.09, "HSE06": 690.05, "PBEsol": 690.01}, "shifts": [{"from": "free HfF4's F bonded to Hf", "eV": {"r²SCAN": -2.51, "HSE06": -2.55, "PBEsol": -2.61}, "initial-state_part_in_r²SCAN_eV": -0.21, "final-state_part_in_r²SCAN_eV": -2.3}], "in_r²SCAN": {"bader_charge_without_and_with_the_hole_e": [-0.76, -0.03], "species'_gain_of_bader_electrons_with_the_hole": 0.14, "correction_for_the_hole's_images_already_included_eV": 2.81}}, {"line": "Cl 2p3/2", "atom": "Cl4", "which_is": "surface Cl bonded to Si, and to Hf of the species", "atoms_like_it_with_itself": 2, "bond_lengths_ang": {"Si": [2.11], "species Hf": [2.92]}, "height_over_the_clean_face's_outermost_heavy_atom_ang": -0.1, "binding_energy_eV": {"r²SCAN": 205.03, "HSE06": 205.05, "PBEsol": 204.91}, "in_r²SCAN": {"bader_charge_without_and_with_the_hole_e": [-0.73, -0.04], "correction_for_the_hole's_images_already_included_eV": 2.7}}], "agreement_of_the_functionals": {"shifts_whose_sign_they_agree_on": 3, "shifts_whose_sign_they_disagree_on": 0, "their_mean_span": "0.08 eV, or 4% of the shifts' mean size"}, "clean_face's_top_atoms'_binding_energies_in_r²SCAN_eV": ["Cl bonded to Si, 0.0 Å deep: 204.56"], "structure": {"about": "In Å, with z along the outward normal. The atoms with lines are numbered, and the rest of the species and the slab's nearest atoms follow.", "cell_ang": [[10.872, 0.0, 0.0], [0.0, 10.872, 0.0], [0.0, 0.0, 24.0]], "atoms": ["Hf1 0.00 0.00 0.00", "F2 -0.50 -1.57 0.92", "F3 0.61 -0.61 -1.77", "Cl4 -2.32 -0.70 -1.64", "F 1.57 0.50 0.92", "F -1.30 1.30 0.47", "Si -1.54 -1.23 -3.53", "Si 1.23 1.54 -3.53", "Cl 0.70 2.31 -1.64", "Si 0.18 -2.94 -3.48", "Si 2.94 -0.18 -3.48", "Cl 0.65 -3.63 -1.60", "Cl 3.63 -0.65 -1.60", "Si -0.60 0.60 -4.69", "Si 1.98 -1.98 -4.67", "Si -3.33 -2.13 -4.74"]}, "run_times": ["the ground state of a slab in VASP, in PBEsol and then r²SCAN, with its answer to a field (85 atoms): 1,020 s on 16 vCPUs (Intel Xeon).", "the ground state of a slab in VASP, in PBEsol and then r²SCAN and then HSE06 (85 atoms): 1,025 s on 16 vCPUs (Intel Xeon).", "a core hole of a slab in VASP, in PBEsol and then r²SCAN, 4 runs (85 atoms): 242 to 394 s each on 16 vCPUs (AMD EPYC, Intel Xeon).", "a core hole of a slab in VASP, in PBEsol and then r²SCAN and then HSE06, 4 runs (85 atoms): 510 to 754 s each on 16 vCPUs (AMD EPYC, Intel Xeon)."]}